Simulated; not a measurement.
{"formula": "NiSb3(PO4)6", "space_group": "R3", "property": "surface energy and band edges", "of": {"face": "(0 1 -1 2)", "terminations": ["O, with O at 0.20 Å, O at 0.93 Å and O at 1.16 Å beneath it as cut", "O, with O at 0.23 Å, O at 0.95 Å and O at 1.21 Å beneath it as cut"]}, "method": {"name": "r²SCAN+U (U = 2.4 eV on Ni) on a slab", "program": "dft"}, "notes": ["The cut isn't flat, but goes round some atoms.", "The cut breaks 4.1 Sb–O (1.95 Å) and 1.4 Ni–O (1.95 Å) bonds per nm², for the two new faces together.", "The slab's two sides differ, so its energy and stress are their means, and any pair of numbers is in the order of the terminations.", "With a U, the d or f electrons at a face may have several states, and no other was sought.", "The slab is bare and stoichiometric. A learned potential (PET-OMat) chose its cut.", "The values leave out spin–orbit coupling.", "The remaining notes are on the crystal's structure and ground state.", "In our tests on oxides, the gap in r²SCAN with a U missed measured ones by 0.5 eV on average, and was about as often too wide as too narrow.", "r²SCAN+U can choose the wrong magnetic order, or give one to a crystal that really has none."], "caution": "Some of these results are doubtful; see the notes after them.", "values": {"mean_surface_energy_J_per_m2": null, "ionisation_energy_eV": null, "electron_affinity_eV": null}, "structure": {"cell": {"a": 8.273, "c": 22.217}, "sites": [["Ni", "3a", 0, 0, -0.0009], ["Sb", "3a", 0, 0, 0.2092], ["Sb", "3a", 0, 0, 0.4945], ["Sb", "3a", 0, 0, 0.7034], ["P", "9b", 0.0025, 0.7127, 0.6033], ["P", "9b", 0.004, 0.2848, 0.0994], ["O", "9b", 0.0001, 0.8028, 0.5426], ["O", "9b", 0.0334, 0.2027, 0.4418], ["O", "9b", 0.0835, 0.2213, 0.7537], ["O", "9b", 0.0855, 0.2201, 0.0515], ["O", "9b", 0.1429, 0.4612, 0.8279], ["O", "9b", 0.1647, 0.6969, 0.9301], ["O", "9b", 0.1968, 0.7565, 0.6176], ["O", "9b", 0.1976, 0.7532, 0.319]], "relaxed_in": "r²SCAN+U (U = 2.4 eV on Ni)", "starting_structure": "a calculated one from the Alexandria database", "slab": {"atoms": 102, "thickness_A": 18.1, "surface_cell": {"a": 8.27, "b": 8.81, "gamma": 90.0}}}, "ground_state": {"method": "r²SCAN+U", "program": "dft", "energy_above_hull_meV_per_atom": 13, "magnetic_order": "ferromagnetic", "kind_of_order_is_decided_in_this_method": false}, "notes_on_the_results": {"notes": ["As cut, the slab has an electric field inside, from a polar cut or from charge that passes between its sides, and it wasn't relaxed. Another termination of this face needn't have one. Such a field tilts a slab's levels, and makes its energy depend on its thickness. Its electrons may also have filled other orbitals than the crystal's, which can itself give a field. So its figures are unreliable, and none is given as a value.", "The remaining notes are on the crystal's structure and ground state.", "The magnetic order is undecided, since the lowest states are too close to rank with confidence. The spins lie 8.3 Å or more apart and hardly couple, so they would be paramagnetic at all but the lowest temperatures."], "on_the_method": {"known_error": "None applies, since it gives no value."}}, "run_times": {"this_property": ["The learned potential PET-OMat, first guess at the structure, which DFT may not use (34 atoms): 12 s on 4 vCPUs (Intel Xeon).", "The learned potential PET-OMat, screening and relaxations of candidate slabs, 6 runs: from 7 s (at most 96 atoms) to 17 min (at most 200 atoms, 12 faces) on 16 vCPUs, summing to 33 min.", "r²SCAN+U single point, 28 runs (spin-polarised): from 24 s (34 atoms, 36 k-points) to 66 min (102 atoms, 49 k-points, cell with vacuum) on 16 vCPUs (Intel Xeon), summing to 6.2 h.", "r²SCAN+U single point, 2 runs (170 atoms, 35 k-points, spin-polarised, cell with vacuum): 34 to 56 min each on 32 vCPUs (Intel Xeon).", "r²SCAN+U relaxation in a fixed cell, 15 runs (spin-polarised): from 81 s (34 atoms, 36 k-points, 6 steps) to 57 min (102 atoms, 25 k-points, cell with vacuum, 14 steps) on 16 vCPUs, summing to 3.0 h.", "r²SCAN+U single point with band energies, 2 runs (102 atoms, bands at 20 k-points, spin-polarised, cell with vacuum): 5.0 min (16 k-points) and 18 min (49 k-points) on 16 vCPUs (Intel Xeon).", "r²SCAN+U single point with band energies (34 atoms, 16 k-points, bands at 1 k-point, spin-polarised): 38 s on 4 vCPUs (Intel Xeon).", "HSE06 single point with band energies (34 atoms, 16 k-points, bands at 3 k-points, spin-polarised): 3.3 min on 16 vCPUs (Intel Xeon).", "HSE06 single point (68 atoms, 4 k-points, spin-polarised, cell with vacuum): 6.3 h on 16 vCPUs (Intel Xeon).", "HSE06 single point, unfinished (68 atoms, 9 k-points, spin-polarised, cell with vacuum): 10 h on 16 vCPUs (Intel Xeon).", "Together these used 474 vCPU-hours.", "These runs were for 6 cuts of its faces together."]}}